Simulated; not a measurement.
{"formula": "Er6IrI10", "space_group": "P-1", "property": "Bader charges", "method": {"name": "r²SCAN+rVV10, with Bader's analysis of the density", "program": "our DFT code", "known_error": "In our tests on ten compounds of lanthanides with 4f in the core, our DFT code's charge on the lanthanide was 0.03 to 0.08 e higher than VASP's, and no other element's differed by more."}, "notes": ["Sites are numbered by element in the order of the structure's list, and are given only where an element's atoms differ by 0.05 e or more.", "A Bader charge is not an oxidation state: in a salt it's usually smaller, and in an alloy it also counts how the atoms share the space.", "Our own script averages the atoms' charges, and gives any maximum of the density on a bond between two like atoms of a non-metal or metalloid to those atoms.", "The values leave out spin–orbit coupling.", "The remaining notes are on the crystal's structure and ground state.", "Er is calculated as trivalent, with its 4f electrons held in the core, so their moment and levels are left out. Its PAW file is pslibrary's, regenerated with an added f projector that was set by agreement with VASP.", "The ground state's values with spin–orbit coupling are our DFT code's without it, plus the changes that VASP finds in r²SCAN, since our DFT code can't add it with our PAW files that hold 4f electrons in the core.", "r²SCAN+rVV10 can choose the wrong magnetic order, or give one to a crystal that really has none."], "caution": "The crystal's structure or ground state is in some doubt; see the notes after the results.", "structure": {"cell": {"a": 7.543, "b": 9.436, "c": 9.523, "alpha": 107.67, "beta": 97.14, "gamma": 105.06}, "sites": [["Er", "2i", 0.0295, 0.7185, 0.9169], ["Er", "2i", 0.1139, 0.0403, 0.7551], ["Er", "2i", 0.3552, 0.1274, 0.168], ["Ir", "1a", 0, 0, 0], ["I", "2i", 0.0876, 0.3742, 0.8169], ["I", "2i", 0.211, 0.7333, 0.6446], ["I", "2i", 0.2691, 0.0918, 0.4682], ["I", "2i", 0.3597, 0.46, 0.2767], ["I", "2i", 0.451, 0.8106, 0.093]], "relaxed_in": "r²SCAN+rVV10", "starting_structure": "a calculated one from the Materials Project"}, "values": {"mean_charges_e": {"Er": 1.69, "Ir": -3.12, "I": -0.7}, "charges_of_unlike_sites_e": {"I1": -0.71, "I2": -0.69, "I3": -0.71, "I4": -0.66, "I5": -0.74}, "mean_basin_volumes_Å3": {"Er": 17.1, "Ir": 37.2, "I": 46.6}}, "ground_state": {"method": "r²SCAN+rVV10", "program": "our DFT code", "energy_above_hull_meV_per_atom": 0, "magnetic_order_without_4f_moments": "ferromagnetic", "kind_of_order_is_decided_in_this_method": false}, "notes_on_the_results": {"notes": ["The remaining notes are on the crystal's structure and ground state.", "The magnetic order is undecided, since no order with opposed spins was tried.", "The ground state's band edges weren't searched for again with spin–orbit coupling, so its gap with that may be too wide.", "In r²SCAN+rVV10, a gap as narrow as this crystal's is often half the real one, or less."]}, "run_times": {"this_property": ["Our DFT code, r²SCAN+rVV10 single point with Bader charges (17 atoms, 80 k-points, spin-polarised): 2.1 min on 16 vCPUs (AMD EPYC)."]}}